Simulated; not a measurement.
{"formula": "Ca2CeHfAs4", "space_group": "P2/m", "property": "relaxed structure and formation energy", "method": {"name": "r²SCAN", "program": "dft", "known_error": "On compounds other than oxides and halides in our tests, it missed measured formation enthalpies by 0.06 eV per atom and volumes by 1.6% on average. Its competing phases and elements may have used any of our builds. Put on one zero, their energies agreed within 0.13 meV per atom in nine of ten, but about one magnetic run in fifty ended in another state."}, "notes": ["A learned potential took the relaxation's first steps, and DFT finished it. No distortion of lower symmetry was looked for, except any that an order of spins or orbitals brings, so the crystal may be unstable against one.", "The values with spin–orbit coupling rest on a further run, with no atom moved. All the others leave it out.", "The hull is built from a list of measured and predicted phases of these elements, in the same method. Most of those were relaxed by a learned potential and then loosely by DFT, which in a few left the potential's cell as it was.", "In our tests the cohesive energies of 22 transition metals missed by 0.4 eV per atom on average, and a compound carries its elements' errors in proportion.", "A label such as Ca1 counts that element's sites, in the structure's order.", "Through its 6 As, Ca1 shares edges with 6 Ca, 4 Ce and 2 Hf, and corners with 6 Hf. Through its 6 As, Ca2 shares edges with 6 Ca, 2 Ce and 4 Hf, and corners with 6 Ce. Through its 6 As, Ce shares edges with 6 Ca, 2 Ce and 4 Hf, and corners with 6 Ca. Through its 6 As, Hf shares edges with 6 Ca, 4 Ce and 2 Hf, and corners with 6 Ca.", "Our list of phases has no other structure of this formula, so none was compared.", "r²SCAN leaves the 4f electron of trivalent Ce at the Fermi level, which can make an insulator a metal. A partly filled 4f shell has several states in r²SCAN, and a calculation can end in one that is up to 0.1 eV per atom above the lowest."], "caution": "Some of these results are doubtful; see the notes after them.", "values": {"formation_energy_eV_per_atom": -1.424, "energy_above_hull_meV_per_atom": 18, "cohesive_energy_eV_per_atom": 4.67, "band_gap_eV": 0.35, "gap_is_direct": true, "least_direct_gap_eV": 0.35, "density_g_per_cm3": 5.88, "volume_Å3_per_atom": 24.66, "magnetic_order": "none", "formation_energy_with_spin_orbit_eV_per_atom": -1.427, "band_gap_with_spin_orbit_eV": 0.31, "least_direct_gap_with_spin_orbit_eV": 0.31, "dimensions_of_bonding": 3, "is_polar": false, "nearest_neighbours_Å": {"Hf–As": 2.75, "Ce–As": 2.88, "Ca–As": 2.94}, "neighbours": {"Ca1": "6 As (4 at 3.05 and 2 at 3.06 Å) [CaAs₆ octahedron, angles 84 to 96°]", "Ca2": "6 As (2 at 2.94 and 4 at 2.95 Å) [CaAs₆ octahedron, angles 84 to 96°]", "Ce": "6 As at 2.88 Å [CeAs₆ octahedron, angles 85 to 95°]", "Hf": "6 As (2 at 2.75 and 4 at 2.78 Å) [HfAs₆ octahedron, angles 85 to 95°]", "As1": "1 Hf at 2.75 Å, 2 Ce at 2.88 Å and 3 Ca (2 at 2.95 and 1 at 3.06 Å)", "As2": "2 Hf at 2.78 Å, 1 Ce at 2.88 Å and 3 Ca (1 at 2.94 and 2 at 3.05 Å)"}, "lowest_mixture_of_other_formulas": [{"formula": "CaHfAs2", "space_group": "R-3m", "share_of_atoms": 0.5, "formation_energy_eV_per_atom": -1.358, "structure_is_from": "Alexandria"}, {"formula": "CaCe5As6", "space_group": "C2/m", "share_of_atoms": 0.3, "formation_energy_eV_per_atom": -1.684, "structure_is_from": "Alexandria"}, {"formula": "CaAs", "space_group": "P-62m", "share_of_atoms": 0.2, "formation_energy_eV_per_atom": -1.288, "structure_is_from": "the Materials Project"}], "energy_above_that_mixture_meV_per_atom": 18}, "structure": {"cell": {"a": 7.088, "b": 4.094, "c": 7.191, "beta": 109.01}, "sites": [["Ca", "1a", 0, 0, 0], ["Ca", "1e", 0.5, 0.5, 0], ["Ce", "1f", 0, 0.5, 0.5], ["Hf", "1g", 0.5, 0, 0.5], ["As", "2m", 0.2574, 0, 0.7309], ["As", "2n", 0.2699, 0.5, 0.2747]], "relaxed_in": "r²SCAN", "before_relaxation": {"source": "a calculated one from the Alexandria database", "space_group": "P2/m", "cell": {"a": 7.099, "b": 4.104, "c": 7.215, "beta": 109.02}, "sites": [["Ca", "1a", 0, 0, 0], ["Ca", "1e", 0.5, 0.5, 0], ["Ce", "1f", 0, 0.5, 0.5], ["Hf", "1g", 0.5, 0, 0.5], ["As", "2m", 0.2572, 0, 0.7308], ["As", "2n", 0.2696, 0.5, 0.2746]]}}, "notes_on_the_results": {"notes": ["With a gap as narrow as this crystal's, r²SCAN can put the wrong valley lowest, as it does in Ge.", "The formation energy is relative to fcc Ca, fcc Ce, hcp Hf and black As (not its usual form).", "No moments survive from a start with parallel spins.", "The band gap is direct, at Γ.", "In r²SCAN, a gap as narrow as this crystal's is often half the real one, or less.", "Its Ce comes out tetravalent, with no moment, which is doubtful in a compound without N, O, F or Cl: in our tests Ce was trivalent in all 30 such compounds that had a gap and a measured structure, though most of their formulas ask for that. So the real crystal, if it exists, may have moments on Ce, and then a narrower gap or none, whatever the method's usual error."]}, "run_times": {"relaxation_and_ground_state": ["The learned potential PET-MAD, first guess at the structure, which DFT may not use (8 atoms): 13 s on 4 vCPUs (Intel Xeon).", "r²SCAN single point, 5 runs (8 atoms): from 7 s (54 k-points, light settings) to 26 s (256 k-points) on 4 vCPUs (Intel Xeon), summing to 79 s.", "r²SCAN relaxation (8 atoms, 96 k-points, 5 steps): 10 s on 16 vCPUs (Intel Xeon).", "r²SCAN single point (8 atoms, 54 k-points, spin-polarised, light settings): 25 s on 4 vCPUs (Intel Xeon).", "r²SCAN single point with band energies (8 atoms, 120 k-points, bands at 210 k-points): 21 s on 16 vCPUs (Intel Xeon).", "r²SCAN single point with band energies (8 atoms, 120 k-points, bands at 20 k-points): 23 s on 4 vCPUs (Intel Xeon).", "r²SCAN+SOC single point with band energies (8 atoms, 54 k-points, bands at 12 k-points): 11 s on 16 vCPUs (Intel Xeon).", "Together these used 21 vCPU-minutes."]}}